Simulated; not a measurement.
{"formula": "Ca2Cu4AgGe3", "space_group": "P-4m2", "property": "Bader charges", "method": {"name": "r²SCAN, with Bader's analysis of the density", "program": "our DFT code", "known_error": "In our tests on over 100 crystals, our DFT code's and VASP's mean charges of an element differed by 0.01 e in the median, and by about 0.3 e at most, in perchlorates, where our DFT code's match a calculation with all the electrons."}, "notes": ["Sites are numbered by element in the order of the structure's list, and are given only where an element's atoms differ by 0.05 e or more.", "A Bader charge is not an oxidation state: in a salt it's usually smaller, and in an alloy it also counts how the atoms share the space.", "Our own script averages the atoms' charges, and gives any maximum of the density on a bond between two like atoms of a non-metal or metalloid to those atoms.", "Electrons between the atoms, as in an electride, count as an atom's unless the density has a maximum there."], "structure": {"cell": {"a": 4.169, "c": 10.124}, "sites": [["Ca", "2g", 0, 0.5, 0.2415], ["Cu", "1a", 0, 0, 0], ["Cu", "1b", 0.5, 0.5, 0], ["Cu", "2g", 0, 0.5, 0.639], ["Ag", "1c", 0.5, 0.5, 0.5], ["Ge", "1d", 0, 0, 0.5], ["Ge", "2g", 0, 0.5, 0.8718]], "relaxed_in": "r²SCAN", "starting_structure": "a calculated one from the Alexandria database"}, "values": {"mean_charges_e": {"Ca": 1.42, "Cu": -0.24, "Ag": -0.31, "Ge": -0.52}, "charges_of_unlike_sites_e": {"Cu1": -0.18, "Cu2": -0.18, "Cu3": -0.3, "Ge1": -0.4, "Ge2": -0.58}, "mean_basin_volumes_Å3": {"Ca": 13.8, "Cu": 16.0, "Ag": 20.2, "Ge": 21.5}}, "ground_state": {"method": "r²SCAN", "program": "our DFT code", "energy_above_hull_meV_per_atom": 52, "magnetic_order": "none"}, "run_times": {"this_property": ["Our DFT code, r²SCAN single point with Bader charges (10 atoms, 486 k-points): 71 s on 4 vCPUs (AMD EPYC)."]}}